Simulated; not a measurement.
{"about": "The threshold displacement energy is the least kinetic energy that one atom of a crystal has to be given for a defect to be left behind. It decides which ions and electrons damage the crystal in plasma etching, ion implantation and electron microscopy, and it depends strongly on the direction of the kick.", "case": "Ga, bonded to 4 N, in GaN (wurtzite structure), kicked in one direction (about 3° off [0 0 0 1], 3° from pointing at a bonded neighbour)", "series": ["Displacing Ga, bonded to 4 N, in GaN (wurtzite structure), as the kick's direction (indexed in hexagonal axes) changes", "Displacing an atom A, bonded to 4 X, in crystals AX of the wurtzite structure, with the kick's direction fixed (about 3° off [0 0 0 1], 3° from pointing at a bonded neighbour), as the crystal changes"], "method": "Born–Oppenheimer molecular dynamics in r²SCAN, in VASP (plane waves to 400 eV, the PAW files Ga_d_GW, N_GW_new, the Γ point alone, no spin, and Gaussian smearing of 0.1 eV), in a cell of 192 atoms at the lattice constants of r²SCAN. One atom of the relaxed crystal is given the kick, and our own velocity Verlet integrator moves the atoms on VASP's forces. Friction on the half of the atoms that lie farthest from the kick stands in for the rest of the crystal. A trajectory ends once every atom is back on a site of its own element, though not necessarily its first one, or once the damage has stopped changing. What is left is then relaxed, and counts as damage if an atom is still out of place and the cell lies over 0.5 eV above the perfect one. The kick is raised in strides of 20%, or more while no atom gets far, and the first stride that leaves damage is halved. Where an atom first went over 1.8 bonds and came back, at under two thirds of the threshold, the kicks 9.5% on either side are tried too.", "limits": "The nuclei are classical and start at rest, with no thermal or zero-point motion, which would blur the threshold. The electrons stay in their lowest state without spin, so excited states and doping play no part. The cell as a whole is neutral, though a vacancy and an interstitial in it can take opposite charges. Damage counts as lasting if it's still there at the end, however small the barrier to its healing, so much of it may not survive at room temperature. A stronger kick doesn't always leave more damage, and a narrow window of damage can be missed between the kicks that were tried, or below them.", "tests_of_the_method": "The cell's size, the friction and the rules for ending a trajectory were tested without DFT, on 180 thresholds in eight classical models of Si, diamond, SiC, GaN, CdTe, quartz and MgO, against longer runs in cells of about 4,000 atoms with no friction, and with the damage relaxed in both. Of the thresholds for any damage, 60% were the same and 86% within 20%, but 8% differed by over a factor of 1.5, and those for a vacancy and an interstitial did about as well. In the same models a search in steps of 9.5% found a lower window of damage in a tenth of the cases, a median 30% lower. The PAW files' errors at short range are from two free atoms' energy in r²SCAN, in VASP at 400 eV, less that with all electrons, in PySCF. Of 24 relaxed vacancy–interstitial pairs that were drawn at random (in Al2O3, AlN, GaAs, Ge, MgO, Si3N4, SiC, SiGe, SiO2), and run for 0.5 ps at about 250 K, 24 lasted. ", "lab_check": "In tetrahedral semiconductors this method passed its check against measurements. It sets r²SCAN's least threshold for a vacancy and an interstitial, over 10 to 16 directions, against one study's least threshold for each atom, as measured by irradiation with electrons: Si in Si, 10.4 against 12.9 eV (−19%, Loferski and Rappaport, Phys. Rev. 111, 432 (1958)); Ge in Ge, 9.52 against 14.5 eV (−34%, Loferski and Rappaport, Phys. Rev. 111, 432 (1958)); C in diamond, 31.1 against 35 eV (−11%, Phys. Rev. B 14, 3690 (1976)); C in SiC (3C), 18 against 21 eV (−14%, Limoge, C. R. Physique 9, 370 (2008)); As in GaAs, 10.4 against 10 eV (+4%, Barry et al., IEEE Trans. Nucl. Sci. 37, 1726 (1990)); P in InP, 10.4 against 8 eV (+30%, Massarani and Bourgoin, Phys. Rev. B 34, 2470 (1986)); Ga in GaN, 23.7 against 19 eV (+25%, IEEE Trans. Nucl. Sci. (2002)). The median error is 19%, against a pass mark of 25%. Of the 13 pairs whose measured values differ by a factor of 1.5 or more, 11 are in the right order, against a mark of 80%, and the error in their log ratios is 32% of those ratios' size, against a mark of 50%. Our rule for an empty site was changed after InP's first results had been seen. That is 7 of the 14 atoms that were planned, and the rest were left out for their cost and their little use in chips. Indium in InP wasn't among them, as its two measurements disagree (3 to 4 eV, and 6.7), but our 10.4 eV is at least 55% over both, and with 6.7 the pairs' order would just miss its mark. Our damage may be among any element and has to last only a picosecond or less, whereas a measurement is put down to one element, and sees only defects that last far longer.", "crystal_in_r²SCAN": {"name": "GaN (wurtzite structure)", "axes_in_which_directions_are_indexed_Å": {"a": [3.188, 0.0, 0.0], "b": [-1.594, 2.761, 0.0], "c": [0.0, 0.0, 5.192]}, "volume_per_atom_Å³": 11.42, "masses_Da": {"Ga": 69.72, "N": 14.01}, "shortest_distance_between_the_supercell's_images_Å": 14.1, "the_struck_atom's_bonds_Å": {"N": [1.95, 1.95, 1.95, 1.96]}, "the_struck_atom's_Bader_charge": 1.6, "mean_Bader_charges": {"Ga": 1.6, "N": -1.6}}, "direction": {"name": "about 3° off [0 0 0 1], 3° from pointing at a bonded neighbour", "unit_vector": [0.011, 0.051, 0.999], "atoms_near_its_line": [{"element": "N", "ahead_Å": 1.95, "aside_Å": 0.1}, {"element": "Ga", "ahead_Å": 2.53, "aside_Å": 1.93}, {"element": "Ga", "ahead_Å": 2.56, "aside_Å": 1.89}, {"element": "Ga", "ahead_Å": 2.69, "aside_Å": 1.71}, {"element": "N", "ahead_Å": 4.52, "aside_Å": 1.93}, {"element": "N", "ahead_Å": 4.64, "aside_Å": 1.61}]}, "threshold_displacement_energy_in_r²SCAN": {"for_any_lasting_damage": {"eV": 41.0, "between_eV": [39.1, 42.8]}, "for_a_vacancy_and_an_interstitial": {"eV": 41.0, "between_eV": [39.1, 42.8]}, "about": "Each is the middle of the two kicks that it lies between. The second needs an empty site: one that is left over when as many sites as possible are each given an atom of their own, within 0.8 of their shortest bond, or 0.65 for an atom of another element that has a nearer site. The second is usually sought up to three times the first, or 153 eV. The first also counts switched bonds and swapped atoms, if they cost over 0.5 eV. Either counts damage among any of the crystal's elements, and not only the struck one."}, "kicks_tried_in_r²SCAN": [{"kick_eV": 11.9, "outcome": "no damage: the crystal healed", "farthest_move_of_the_struck_atom_Å": 1.19, "most_kinetic_energy_of_another_atom_eV": 4.0, "fs": 114, "steps": 43, "drift_in_energy_as_percent_of_the_kick": 1.5}, {"kick_eV": 14.3, "outcome": "no damage: the crystal healed", "farthest_move_of_the_struck_atom_Å": 1.32, "most_kinetic_energy_of_another_atom_eV": 4.9, "fs": 119, "steps": 49, "drift_in_energy_as_percent_of_the_kick": 1.6}, {"kick_eV": 17.2, "outcome": "no damage: the crystal healed", "farthest_move_of_the_struck_atom_Å": 1.47, "most_kinetic_energy_of_another_atom_eV": 6.2, "fs": 122, "steps": 56, "drift_in_energy_as_percent_of_the_kick": 1.5}, {"kick_eV": 20.6, "outcome": "no damage: the crystal healed", "farthest_move_of_the_struck_atom_Å": 1.61, "most_kinetic_energy_of_another_atom_eV": 7.7, "fs": 124, "steps": 69, "drift_in_energy_as_percent_of_the_kick": 0.7}, {"kick_eV": 24.8, "outcome": "no damage: the crystal healed", "farthest_move_of_the_struck_atom_Å": 1.75, "most_kinetic_energy_of_another_atom_eV": 9.6, "fs": 373, "steps": 154, "drift_in_energy_as_percent_of_the_kick": 0.8}, {"kick_eV": 29.7, "outcome": "no damage: the crystal healed, after 2 N atoms had changed places", "farthest_move_of_the_struck_atom_Å": 1.89, "most_kinetic_energy_of_another_atom_eV": 11.9, "fs": 363, "steps": 154, "drift_in_energy_as_percent_of_the_kick": 0.8}, {"kick_eV": 35.7, "outcome": "no damage: the crystal healed", "farthest_move_of_the_struck_atom_Å": 2.03, "most_kinetic_energy_of_another_atom_eV": 14.8, "fs": 774, "steps": 288, "drift_in_energy_as_percent_of_the_kick": 0.1}, {"kick_eV": 39.1, "outcome": "no damage: the crystal healed, after 2 N atoms had changed places", "farthest_move_of_the_struck_atom_Å": 2.1, "most_kinetic_energy_of_another_atom_eV": 16.5, "fs": 356, "steps": 180, "drift_in_energy_as_percent_of_the_kick": -0.3}, {"kick_eV": 42.8, "outcome": "damage (empty sites: 1 N; atoms between sites or sharing one: 2 N)", "farthest_move_of_the_struck_atom_Å": 2.17, "most_kinetic_energy_of_another_atom_eV": 18.3, "stored_energy_eV": 8.15, "fs": 662, "steps": 257, "drift_in_energy_as_percent_of_the_kick": -0.4}], "course_of_the_weakest_damaging_kick_in_r²SCAN": {"kick_eV": 42.8, "columns": ["fs", "the struck atom's distance from its site, Å", "its kinetic energy, eV", "the cell's potential energy, eV"], "rows": [[5.17, 0.55, 36.87, 5.29], [8.34, 0.85, 24.86, 10.57], [11.91, 1.11, 15.69, 9.17], [17.6, 1.45, 11.39, 16.49], [25.89, 1.88, 7.89, 21.17], [38.15, 2.17, 0.84, 20.33], [58.2, 2.1, 0.55, 27.51], [86.02, 1.89, 0.68, 31.0], [129.56, 1.43, 0.88, 29.47], [195.35, 0.05, 1.82, 20.94], [290.55, 1.07, 0.26, 22.28], [434.49, 0.36, 0.53, 17.86], [651.46, 0.28, 0.06, 14.5]], "highest_potential_energy": {"eV": 33.27, "as_percent_of_the_kick": 78, "fs": 76.3, "the_struck_atom's_distance_from_its_site_Å": 1.97}, "most_kinetic_energy_of_another_atom": {"element": "N", "eV": 18.31, "fs": 13.3}, "closest_approaches_Å": {"Ga–Ga": 1.98, "Ga–N": 1.25, "N–N": 1.36}, "error_of_the_PAW_files_for_two_free_atoms_that_close_as_percent_of_the_kick": {"Ga–Ga": 0.2, "Ga–N": 1.0, "N–N": 0.1}}, "what_it_leaves_in_r²SCAN": {"kick_eV": 42.8, "the_struck_atom_ends": "on its own site, 0.0 Å from its start", "empty_sites": [{"element": "N", "from_the_struck_atom's_site_Å": 1.96}], "atoms_out_of_place": 2, "those_atoms": [{"atom": "another N (number 2)", "moved_Å": 6.86, "nearest_site": "N", "from_that_site_Å": 0.79, "from_the_nearest_empty_site_or_its_periodic_image_Å": 6.86, "shares_that_site_with_number": 170, "neighbours_Å": [["N", 1.45], ["Ga", 1.84], ["Ga", 1.84], ["Ga", 2.32]]}, {"atom": "another N (number 170)", "moved_Å": 0.69, "nearest_site": "N", "from_that_site_Å": 0.69, "from_the_nearest_empty_site_or_its_periodic_image_Å": 5.51, "shares_that_site_with_number": 2, "neighbours_Å": [["N", 1.45], ["Ga", 1.82], ["Ga", 1.82]]}], "atoms_that_took_a_like_atom's_site": 0, "stored_energy_eV": 8.15, "stored_as_percent_of_the_kick": 19}, "energies_by_method": {"about": "Single points in VASP, without spin, on the r²SCAN structures from the kick of 42.8 eV, each less the perfect cell's energy in the same method. They show how far the methods agree on the energies behind the threshold, and aren't thresholds themselves.", "potential_energy_of_its_highest_frame": {"r²SCAN": {"eV": 33.27}, "PBEsol": {"eV": 30.86, "percent_over_r²SCAN": -7.2}, "RPBE": {"eV": 31.6, "percent_over_r²SCAN": -5.0}, "HSE06": {"eV": 33.79, "percent_over_r²SCAN": 1.6}, "with_other_settings": {"r²SCAN on four k-points": {"eV": 33.35, "percent_over_r²SCAN": 0.3}, "r²SCAN at 900 eV, with the PAW files Ga_d_GW, N_h_GW": {"eV": 33.23, "percent_over_r²SCAN": -0.1}}, "the_methods_agree_on_its_sign": true}, "energy_stored_in_the_relaxed_damage": {"r²SCAN": {"eV": 8.15}, "PBEsol": {"eV": 7.39, "percent_over_r²SCAN": -9.3}, "RPBE": {"eV": 7.69, "percent_over_r²SCAN": -5.6}, "HSE06": {"eV": 7.98, "percent_over_r²SCAN": -2.0}, "with_other_settings": {"r²SCAN on four k-points": {"eV": 8.26, "percent_over_r²SCAN": 1.4}, "r²SCAN at 900 eV, with the PAW files Ga_d_GW, N_h_GW": {"eV": 8.11, "percent_over_r²SCAN": -0.4}}, "the_methods_agree_on_its_sign": true}, "spin": "In r²SCAN, a start from parallel moments on the atoms around the damage finds no lower state with spin."}, "projectiles_from_r²SCAN's_threshold_for_any_damage": {"about": "The least energy with which each could hand a free atom of this element 41.0 eV, in one head-on collision. These aren't a real ion's thresholds: it loses energy on its way in and pushes on several atoms at once, but in a compound can hand on more by way of another element's atom.", "ions_eV": {"H": 730.0, "He": 200.0, "B": 88.2, "F": 60.9, "Ar": 44.3, "As": 41.1, "Xe": 45.2}, "electron_keV": 751.0}, "structures": {"about": "Lengths are in Å, positions are Cartesian, and atoms are counted from 0.", "primitive_cell": {"symbols": ["Ga", "Ga", "N", "N"], "cell": [[3.1878, 0.0, 0.0], [-1.5939, 2.7608, 0.0], [0.0, 0.0, 5.1916]], "positions": [[0.0, 1.8405, 0.0001], [1.5939, 0.9203, 2.5959], [0.0, 1.8405, 1.956], [1.5939, 0.9203, 4.5518]]}, "struck_atom_of_the_primitive_cell": 0, "supercell_in_primitive_vectors": [[3, 3, -2], [-3, -3, -2], [1, 5, 0]], "struck_atom_of_the_supercell": {"number": 0, "starts_at": [-3.187, -3.683, -10.383]}, "supercell_after_the_kick_of_42.8_eV": {"symbols": ["Ga", "Ga", "N", "N", "Ga", "Ga", "N", "N", "Ga", "Ga", "N", "N", "Ga", "Ga", "N", "N", "Ga", "Ga", "N", "N", "Ga", "Ga", "N", "N", "Ga", "Ga", "N", "N", "Ga", "Ga", "N", "N", "Ga", "Ga", "N", "N", "Ga", "Ga", "N", "N", "Ga", "Ga", "N", "N", "Ga", "Ga", "N", "N", "Ga", "Ga", "N", "N", "Ga", "Ga", "N", "N", "Ga", "Ga", "N", "N", "Ga", "Ga", "N", "N", "Ga", "Ga", "N", "N", "Ga", "Ga", "N", "N", "Ga", "Ga", "N", "N", "Ga", "Ga", "N", "N", "Ga", "Ga", "N", "N", "Ga", "Ga", "N", "N", "Ga", "Ga", "N", "N", "Ga", "Ga", "N", "N", "Ga", "Ga", "N", "N", "Ga", "Ga", "N", "N", "Ga", "Ga", "N", "N", "Ga", "Ga", "N", "N", "Ga", "Ga", "N", "N", "Ga", "Ga", "N", "N", "Ga", "Ga", "N", "N", "Ga", "Ga", "N", "N", "Ga", "Ga", "N", "N", "Ga", "Ga", "N", "N", "Ga", "Ga", "N", "N", "Ga", "Ga", "N", "N", "Ga", "Ga", "N", "N", "Ga", "Ga", "N", "N", "Ga", "Ga", "N", "N", "Ga", "Ga", "N", "N", "Ga", "Ga", "N", "N", "Ga", "Ga", "N", "N", "Ga", "Ga", "N", "N", "Ga", "Ga", "N", "N", "Ga", "Ga", "N", "N", "Ga", "Ga", "N", "N", "Ga", "Ga", "N", "N", "Ga", "Ga", "N", "N"], "cell": [[4.7818, 8.2823, -10.3832], [-4.7818, -8.2823, -10.3832], [-4.7818, 13.8038, 0.0]], "positions": [[-3.18, -3.69, -10.41], [-1.63, -4.55, -7.87], [-1.59, -6.85, -2.56], [-1.61, -4.49, -5.97], [-4.78, -0.92, -10.39], [-3.18, -1.8, -7.78], [-4.78, -0.94, -8.43], [-3.19, -1.83, -5.85], [-6.39, 1.84, -10.39], [-4.78, 0.93, -7.79], [-6.38, 1.84, -8.43], [-4.78, 0.93, -5.84], [-7.96, 4.6, -10.39], [-6.37, 3.68, -7.79], [-7.97, 4.6, -8.44], [-6.38, 3.68, -5.84], [-1.59, -0.92, -15.57], [-0.03, -1.89, -12.98], [-1.6, -0.93, -13.61], [-0.01, -1.86, -11.02], [-1.58, -0.91, -10.39], [0.01, -1.83, -7.77], [-1.59, -0.93, -8.43], [0.01, -1.82, -5.83], [-1.59, -0.91, -5.19], [0.03, -1.76, -2.59], [-1.59, -0.89, -3.24], [0.01, -1.82, -0.64], [-3.19, 1.84, -15.57], [-1.6, 0.92, -12.98], [-3.2, 1.84, -13.61], [-1.62, 0.92, -11.02], [-3.2, 1.84, -10.38], [-1.6, 0.93, -7.77], [-3.19, 1.84, -8.43], [-1.6, 0.93, -5.83], [-3.19, 1.85, -5.19], [-1.58, 0.93, -2.6], [-3.18, 1.82, -3.23], [-1.58, 0.93, -0.64], [-4.78, 4.59, -10.39], [-3.19, 3.68, -7.79], [-4.79, 4.6, -8.44], [-3.19, 3.68, -5.83], [-4.79, 4.6, -5.19], [-3.16, 3.64, -2.58], [-4.74, 4.5, -3.24], [-3.17, 3.65, -0.62], [-6.37, 7.35, -10.39], [-4.77, 6.44, -7.8], [-6.39, 7.39, -8.44], [-4.79, 6.43, -5.86], [0.04, 1.83, -15.55], [1.47, 0.77, -12.86], [0.01, 1.83, -13.6], [1.48, 0.85, -10.91], [-0.03, 1.85, -10.34], [1.62, 0.94, -7.82], [-0.02, 1.85, -8.39], [1.6, 0.93, -5.85], [0.01, 1.85, -5.2], [1.61, 0.94, -2.6], [0.01, 1.85, -3.23], [1.6, 0.92, -0.64], [0.01, 1.84, -0.01], [1.59, 0.9, 2.58], [0.01, 1.86, 1.95], [1.59, 0.9, 4.52], [-1.59, 4.6, -15.56], [0.03, 3.68, -12.98], [-1.58, 4.59, -13.61], [0.01, 3.68, -11.02], [-1.59, 4.6, -10.38], [0.0, 3.7, -7.78], [-1.6, 4.61, -8.43], [0.0, 3.69, -5.82], [-1.6, 4.6, -5.18], [0.01, 3.69, -2.6], [-1.59, 4.6, -3.22], [0.01, 3.69, -0.62], [-3.19, 7.35, -15.58], [-1.59, 6.44, -12.99], [-3.19, 7.35, -13.62], [-1.59, 6.44, -11.03], [-3.18, 7.36, -10.39], [-1.6, 6.45, -7.78], [-3.19, 7.37, -8.44], [-1.61, 6.45, -5.82], [-3.22, 7.35, -5.17], [-1.59, 6.45, -2.59], [-3.21, 7.35, -3.21], [-1.57, 6.44, -0.63], [-4.79, 10.12, -15.59], [-3.19, 9.19, -12.99], [-4.79, 10.09, -13.63], [-3.19, 9.19, -11.03], [-4.77, 10.12, -10.4], [-3.2, 9.2, -7.78], [-4.79, 10.14, -8.46], [-3.2, 9.2, -5.83], [-4.79, 10.14, -5.2], [-3.23, 9.2, -2.59], [-4.72, 10.26, -3.25], [-3.19, 9.2, -0.63], [1.6, 4.62, -15.56], [3.18, 3.95, -13.01], [1.52, 4.75, -13.63], [3.19, 3.75, -11.06], [1.6, 4.62, -10.39], [3.19, 3.66, -7.82], [1.59, 4.61, -8.43], [3.19, 3.68, -5.85], [1.6, 4.6, -5.2], [3.19, 3.67, -2.61], [1.6, 4.6, -3.23], [3.19, 3.67, -0.63], [-0.01, 7.38, -15.58], [1.56, 6.53, -12.97], [-0.03, 7.41, -13.63], [1.59, 6.47, -11.01], [-0.01, 7.37, -10.38], [1.59, 6.44, -7.79], [-0.01, 7.36, -8.42], [1.59, 6.45, -5.83], [-0.01, 7.36, -5.19], [1.59, 6.44, -2.6], [0.0, 7.36, -3.23], [1.6, 6.43, -0.62], [-1.6, 10.13, -15.57], [-0.02, 9.23, -12.98], [-1.61, 10.13, -13.62], [0.0, 9.21, -11.02], [-1.6, 10.12, -10.38], [-0.01, 9.2, -7.78], [-1.61, 10.12, -8.42], [0.0, 9.2, -5.83], [-1.6, 10.11, -5.18], [-0.01, 9.2, -2.6], [-1.61, 10.11, -3.23], [-0.01, 9.2, -0.64], [-3.19, 12.88, -15.58], [-1.6, 11.97, -12.98], [-3.24, 12.8, -13.63], [-1.59, 11.96, -11.01], [-3.2, 12.85, -10.33], [-1.59, 11.95, -7.75], [-3.18, 12.87, -8.39], [-1.59, 11.95, -5.81], [-3.18, 12.9, -5.19], [-1.59, 11.96, -2.61], [-3.16, 12.93, -3.24], [-1.59, 11.96, -0.65], [3.19, 7.37, -10.38], [4.78, 6.44, -7.79], [3.19, 7.37, -8.42], [4.77, 6.44, -5.84], [1.6, 10.11, -10.37], [3.19, 9.2, -7.77], [1.6, 10.11, -8.42], [3.2, 9.21, -5.82], [0.02, 12.84, -10.33], [1.61, 11.95, -7.77], [0.01, 12.85, -8.38], [1.61, 11.96, -5.82], [0.0, 12.88, -5.19], [1.6, 11.96, -2.59], [0.01, 12.88, -3.24], [1.6, 11.96, -0.64], [-1.6, 15.72, -15.74], [0.12, 14.56, -12.86], [-1.64, 16.23, -13.99], [0.11, 14.65, -10.91], [-1.59, 15.62, -10.66], [-0.03, 14.73, -7.83], [-1.59, 15.65, -8.52], [0.0, 14.72, -5.85], [-1.59, 15.64, -5.2], [0.01, 14.71, -2.6], [-1.58, 15.64, -3.24], [0.0, 14.72, -0.64], [3.19, 12.88, -10.38], [4.78, 11.95, -7.78], [3.22, 12.88, -8.42], [4.8, 11.96, -5.84], [1.62, 15.65, -10.34], [3.19, 14.73, -7.76], [1.61, 15.65, -8.39], [3.19, 14.72, -5.82], [0.0, 18.42, -10.39], [1.59, 17.49, -7.78], [0.0, 18.41, -8.43], [1.59, 17.48, -5.83]]}}, "run_times": ["r²SCAN relaxation of the crystal's own cell in VASP (4 atoms): 282 s on 16 vCPUs (AMD EPYC).", "r²SCAN relaxation in VASP (192 atoms): 1,568 s on 32 vCPUs (AMD EPYC).", "a leg of a r²SCAN trajectory in VASP, 22 runs (192 atoms): 4,670 to 7,378 s each on 32 vCPUs (AMD EPYC, Intel Xeon).", "r²SCAN relaxation after a trajectory, in VASP (192 atoms): 2,455 s on 32 vCPUs (AMD EPYC).", "single points in VASP (r²SCAN, PBEsol, RPBE), 3 runs (192 atoms): 431 to 734 s each on 32 vCPUs (Intel Xeon).", "single point in VASP (r²SCAN), 7 runs (192 atoms): 688 to 1,942 s each on 32 vCPUs (AMD EPYC, Intel Xeon).", "single points in VASP (r²SCAN, HSE06), 3 runs (192 atoms): 3,251 to 4,393 s each on 32 vCPUs (AMD EPYC, Intel Xeon).", "r²SCAN single point in VASP, with Bader's charges by critic2 (192 atoms): 369 s on 32 vCPUs (AMD EPYC)."]}